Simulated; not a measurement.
{"formula": "LaIr2GaGe", "space_group": "P4/nmm", "property": "relaxed structure and formation energy", "method": {"name": "r²SCAN", "program": "our DFT code", "known_error": "On alloys and other crystals with few anions or none in our tests, it missed measured formation enthalpies by 0.05 eV per atom and volumes by 1.5% on average. Its competing phases and elements may have used any of our builds. Put on one zero, their energies agreed within 0.13 meV per atom in nine of ten, but about one magnetic run in fifty ended in another state."}, "notes": ["A learned potential took the relaxation's first steps, and DFT finished it. No distortion of lower symmetry was looked for, except any that an order of spins or orbitals brings, so the crystal may be unstable against one.", "The values with spin–orbit coupling rest on a further run, with no atom moved. All the others leave it out. In our tests on six compounds, our DFT code and VASP differed by 0.01 eV per atom on average in the coupling's effect on the formation energy.", "The hull is built from a list of measured and predicted phases of these elements, in the same method. Most of those were relaxed by a learned potential and then loosely by DFT, which in a few left the potential's cell as it was.", "In our tests the cohesive energies of 22 transition metals missed by 0.4 eV per atom on average, and a compound carries its elements' errors in proportion.", "The states at the Fermi level are averaged over about 0.1 eV.", "A label such as Ir1 counts that element's sites, in the structure's order.", "The formation energy is relative to double hcp La, fcc Ir, α-Ga and diamond Ge.", "Our list of phases has no other structure of this formula, so none was compared."], "structure": {"origin_choice": 2, "cell": {"a": 4.222, "c": 10.515}, "sites": [["La", "2c", 0.25, 0.25, 0.2517], ["Ir", "2a", 0.75, 0.25, 0], ["Ir", "2c", 0.25, 0.25, 0.6363], ["Ga", "2b", 0.75, 0.25, 0.5], ["Ge", "2c", 0.25, 0.25, 0.8738]], "relaxed_in": "r²SCAN", "before_relaxation": {"source": "a guess, made by putting other elements into another crystal's structure, and relaxing or resizing it with learned potentials", "space_group": "P4/nmm", "origin_choice": 2, "cell": {"a": 4.213, "c": 10.516}, "sites": [["La", "2c", 0.25, 0.25, 0.2525], ["Ir", "2a", 0.75, 0.25, 0], ["Ir", "2c", 0.25, 0.25, 0.6352], ["Ga", "2b", 0.75, 0.25, 0.5], ["Ge", "2c", 0.25, 0.25, 0.8739]]}}, "values": {"formation_energy_eV_per_atom": -0.869, "energy_above_hull_meV_per_atom": 0, "cohesive_energy_eV_per_atom": 5.85, "band_gap_eV": 0.0, "states_at_fermi_level_per_eV_per_atom": 0.58, "unenhanced_sommerfeld_coefficient_mJ_per_K2_per_mol_of_atoms": 1.36, "density_g_per_cm3": 11.8, "volume_Å3_per_atom": 18.74, "magnetic_order": "none", "formation_energy_with_spin_orbit_eV_per_atom": -0.857, "band_gap_with_spin_orbit_eV": 0.0, "states_at_fermi_level_with_spin_orbit_per_eV_per_atom": 0.57, "dimensions_of_bonding": 3, "is_polar": false, "nearest_neighbours_Å": {"Ir–Ge": 2.49, "Ir–Ga": 2.55, "La–Ir": 3.21}, "neighbours": {"La": "8 Ir (4 at 3.21 and 4 at 3.39 Å), 4 Ge at 3.26 Å and 4 Ga at 3.36 Å", "Ir1": "4 Ge at 2.49 Å, 4 Ir at 2.99 Å and 4 La at 3.39 Å", "Ir2": "1 Ge at 2.50 Å, 4 Ga at 2.55 Å and 4 La at 3.21 Å", "Ga": "4 Ir at 2.55 Å, 4 Ga at 2.99 Å and 4 La at 3.36 Å [distorted cuboctahedron]", "Ge": "5 Ir (4 at 2.49 and 1 at 2.50 Å) and 4 La at 3.26 Å"}, "shortest_distances_of_other_pairs_Å": {"Ge–Ge": 3.99}, "lowest_mixture_of_other_formulas": [{"formula": "La2Ir4GaGe3", "space_group": "P-4m2", "share_of_atoms": 0.667, "formation_energy_eV_per_atom": -0.868, "structure_is_from": "Alexandria"}, {"formula": "LaIr2Ga2", "space_group": "P4/nmm", "share_of_atoms": 0.333, "formation_energy_eV_per_atom": -0.823, "structure_is_from": "OQMD"}], "energy_above_that_mixture_meV_per_atom": -16}, "notes_on_the_results": {"notes": ["The relaxed crystal is itself among the listed phases, one built by analogy with a form of LaIr₂GaSi.", "No lower state came from starting with parallel or opposed spins."]}, "run_times": {"relaxation_and_ground_state": ["The learned potential PET-MAD, first guess at the structure, which DFT may not use (10 atoms): 11 s on 4 vCPUs (AMD EPYC).", "Our DFT code, r²SCAN single point, 8 runs (10 atoms): from 10 s (216 k-points, light settings) to 24 s (196 k-points, spin-polarised, light settings) on 4 vCPUs (AMD EPYC), summing to 2.2 min.", "Our DFT code, r²SCAN single point, 4 runs (20 atoms, spin-polarised, light settings): from 12 s (98 k-points) to 22 s (108 k-points) on 16 vCPUs (AMD EPYC), summing to 62 s.", "Our DFT code, r²SCAN relaxation (10 atoms, 196 k-points, 6 steps): 25 s on 4 vCPUs (AMD EPYC).", "Our DFT code, r²SCAN relaxation (10 atoms, 486 k-points, 5 steps): 15 s on 16 vCPUs (AMD EPYC).", "Our DFT code, r²SCAN single point with band energies (10 atoms, 256 k-points, bands at 126 k-points): 8 s on 16 vCPUs (AMD EPYC).", "Our DFT code, r²SCAN single point with density of states (10 atoms, 147 k-points, 1,176-point k-mesh for the density of states): 16 s on 4 vCPUs (AMD EPYC).", "Our DFT code, r²SCAN+SOC single point with density of states (10 atoms, 147 k-points, 1,176-point k-mesh for the density of states): 27 s on 16 vCPUs (AMD EPYC).", "Together these used 42 vCPU-minutes."]}}